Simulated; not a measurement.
{"material": "amorphous As₁₄Se₅₂Te₃₄", "family": "selector and phase-change alloys", "design": {"base": "Se", "second": "As", "second_percent": 14, "third": "Te", "third_percent": 34, "fourth": null, "fourth_percent": 0}, "nominal_atomic_percent": {"As": 14.0, "Se": 52.0, "Te": 34.0}, "method": "One cell of this glass, which learned potentials quenched from the melt and DFT then relaxed. One cell's values scatter about the glass's. The melts were cooled under a load, which was chosen to bring six trial glasses near their measured densities. So fast a quench leaves more disorder than a real glass has, and the composition may really crystallise or unmix. VASP then calculated the cells in r²SCAN+rVV10 at one k-point, without spin. A cell counts as relaxed if no force is over 0.15 eV/Å. A learned potential proposes how the ions follow a strain or a field, and directions in which it slides are pinned. That can leave one cell's modulus a fifth too high. The moduli are Voigt's averages, an upper bound. Neighbours are counted within 0.4 Å of the sum of their covalent radii but not across four-membered rings, and their means are over the atoms. The mean bond length averages each kind of bond's median. The formation energy is from the elements' crystals and molecules, whose runs had their own cutoff and k-meshes, with no correction. The electrons' responses are plain r²SCAN's. The spectrum is of independent electrons on a finer mesh, with the empty bands raised by HSE06's shift. Tauc's line is fitted where α is 100,000 to 400,000 per cm. The index is at 1550 nm, from that spectrum alone. The index leaves out the defects' absorption, below the Tauc gap or under 0.25 eV in r²SCAN. A nearly gapless cell's index can be a fifth from the others'.", "check_against_measurements": {"summary": "Against measurements on chalcogenide films and glasses, this method's mean error, and its root-mean-square error in a change, were: density 3% low and 4% (32 cases, and 1 with no value); Young's modulus 14% low and 20% (32 cases); index 7% high and 11% (18 cases); dielectric constant κ 4% high and 24% (8 cases, and 2 with no value); Tauc gap 22% low and 29% (27 cases). Over amorphous materials of all sorts, they were 1% high and 2% for 50 bond lengths, and 1% high and 13% for 53 coordination numbers. Between like materials the Tauc gap did no better than predicting no change. There were too few cases to judge dielectric constant κ. No formation energy or thermal conductivity was compared.", "properties": {"density": {"bar": "met", "least_change_taken_as_resolved": "10%"}, "Young's modulus": {"bar": "missed, with an error in a change of 20%, against a bar of 13% and 44% for predicting no change", "least_change_taken_as_resolved": "22%"}, "refractive index": {"bar": "missed, with an error in a change of 11%, against a bar of 3.5% and 22% for predicting no change", "least_change_taken_as_resolved": "13%"}, "mean bond length": {"bar": "missed, with an error in a change of 2.7% among films, against a bar of 2% and 22% for predicting no change", "least_change_taken_as_resolved": "4%"}, "mean coordination number": {"bar": "missed, with an error in a change of 13% (15% among films), against a bar of 10% and 69% for predicting no change", "least_change_taken_as_resolved": "17%"}}, "failed": {"Tauc gap, between like materials": "an error in a change of 29%, against a bar of 9% and 24% for predicting no change"}}, "atoms_in_the_cell": {"As": 14, "Se": 52, "Te": 34}, "density_g_per_cm3": 5.011, "youngs_modulus_gpa": 19.246, "mean_coordination": 2.24, "mean_bond_length_angstrom": 2.555, "formation_energy_ev_per_atom": 0.054, "bulk_modulus_gpa": 14.137, "shear_modulus_gpa": 7.559, "failures": [], "structure_from_the_learned_potential": {"cubic_cell_side_angstrom": 14.674, "positions_angstrom": {"As": [[6.36, 3.517, 3.858], [7.306, 5.272, 10.549], [3.453, 1.345, 3.868], [11.348, 3.225, 1.986], [5.228, 9.931, 14.394], [2.229, 7.566, 5.901], [2.109, 12.825, 1.395], [11.701, 2.7, 13.026], [2.664, 4.158, 1.983], [13.22, 5.42, 14.454], [10.151, 9.704, 3.951], [9.175, 14.245, 8.995], [3.546, 10.016, 3.368], [1.447, 13.171, 4.812]], "Se": [[13.215, 6.817, 4.568], [5.32, 2.012, 5.405], [8.575, 12.101, 14.125], [3.318, 8.576, 14.507], [2.152, 3.338, 4.21], [3.18, 9.85, 5.727], [13.803, 12.632, 5.313], [3.628, 4.9, 13.286], [7.97, 10.376, 4.787], [12.909, 7.294, 8.573], [4.709, 12.192, 3.462], [3.597, 7.183, 10.003], [1.373, 10.784, 2.459], [11.627, 6.729, 1.115], [2.504, 12.067, 10.704], [4.838, 0.352, 9.12], [1.33, 7.465, 9.502], [11.383, 0.823, 2.198], [11.851, 0.358, 13.674], [6.546, 3.666, 8.863], [10.262, 11.894, 2.943], [1.705, 7.156, 3.657], [8.204, 2.157, 3.058], [10.513, 13.054, 10.613], [4.92, 12.12, 14.058], [10.128, 3.559, 14.602], [10.845, 6.426, 11.842], [14.084, 12.793, 11.112], [7.956, 10.38, 10.146], [0.54, 12.844, 14.168], [0.586, 6.529, 0.327], [8.956, 12.627, 7.224], [0.899, 14.406, 2.814], [13.645, 3.491, 1.177], [13.797, 10.467, 11.44], [4.186, 2.284, 1.669], [11.343, 10.136, 6.075], [10.993, 5.889, 4.717], [11.054, 0.974, 4.53], [0.384, 3.621, 11.458], [4.218, 6.143, 6.238], [1.577, 0.476, 6.178], [8.123, 6.001, 1.92], [6.686, 9.725, 1.706], [6.82, 0.813, 14.287], [11.7, 4.426, 6.439], [13.256, 1.031, 5.357], [8.285, 8.844, 11.953], [7.326, 8.008, 7.719], [11.025, 0.514, 7.746], [7.712, 3.807, 12.35], [7.89, 4.742, 5.336]], "Te": [[13.89, 12.851, 8.535], [8.519, 3.226, 7.31], [7.278, 14.235, 5.981], [14.373, 0.615, 14.463], [5.041, 12.65, 6.013], [6.149, 5.168, 0.515], [3.579, 1.347, 11.27], [13.854, 3.544, 5.304], [6.21, 13.216, 10.233], [1.842, 2.984, 13.435], [3.887, 4.679, 10.65], [1.05, 1.416, 9.995], [7.166, 7.973, 5.206], [8.68, 8.33, 0.977], [4.268, 6.238, 2.376], [13.266, 7.119, 11.062], [4.578, 11.022, 9.722], [12.914, 8.455, 2.604], [1.961, 13.499, 8.413], [12.297, 2.093, 9.313], [9.967, 5.361, 9.647], [10.43, 10.552, 9.682], [9.907, 7.751, 8.051], [12.282, 11.84, 1.413], [0.495, 5.448, 7.943], [13.746, 10.003, 5.295], [5.955, 8.214, 12.571], [3.048, 4.303, 7.6], [9.872, 2.51, 11.065], [1.549, 9.788, 12.59], [7.134, 0.115, 2.02], [10.852, 11.121, 13.725], [14.191, 8.7, 14.109], [8.732, 14.387, 12.867]]}}, "structure_relaxed_by_dft": {"cubic_cell_side_angstrom": 14.653, "positions_angstrom": {"As": [[6.242, 3.625, 3.902], [7.019, 5.196, 10.578], [3.489, 1.347, 3.836], [11.214, 3.297, 1.998], [5.209, 9.16, 14.381], [2.146, 7.629, 5.884], [2.186, 12.927, 1.419], [11.52, 2.628, 13.027], [2.572, 4.082, 1.881], [13.0, 5.333, 14.298], [10.212, 9.718, 3.912], [9.205, 14.235, 8.94], [3.509, 10.001, 3.461], [1.452, 13.148, 4.788]], "Se": [[13.349, 6.906, 4.345], [5.226, 2.086, 5.43], [8.76, 12.195, 14.195], [3.314, 7.993, 0.64], [2.084, 3.317, 4.078], [2.932, 9.974, 5.806], [13.835, 12.592, 5.438], [3.816, 4.737, 13.409], [8.045, 10.523, 4.65], [12.745, 7.589, 8.665], [4.761, 12.124, 3.557], [3.46, 7.209, 10.361], [1.426, 10.843, 2.389], [11.603, 6.798, 1.001], [2.614, 12.075, 10.67], [5.038, 0.377, 9.126], [1.206, 7.418, 9.631], [11.245, 0.899, 2.267], [11.501, 0.282, 13.665], [6.465, 3.591, 8.777], [10.552, 11.952, 2.993], [1.734, 7.368, 3.577], [8.098, 2.266, 3.084], [10.552, 12.957, 10.54], [4.356, 11.145, 13.744], [9.978, 3.613, 14.582], [10.696, 6.471, 11.808], [14.059, 12.964, 11.121], [7.872, 10.349, 10.312], [0.709, 12.987, 14.072], [0.479, 6.431, 14.395], [9.083, 12.718, 7.083], [0.833, 14.408, 2.789], [13.517, 3.544, 1.198], [13.979, 10.603, 11.301], [4.199, 2.335, 1.623], [11.459, 10.008, 6.031], [11.103, 6.073, 4.706], [11.01, 1.163, 4.609], [0.56, 3.503, 11.461], [4.179, 6.33, 6.241], [1.645, 0.489, 6.154], [8.225, 6.02, 2.091], [6.747, 9.619, 1.551], [6.875, 0.7, 14.303], [11.743, 4.666, 6.478], [13.229, 1.148, 5.378], [8.221, 9.02, 12.285], [7.123, 8.237, 7.666], [11.069, 0.658, 7.813], [7.462, 3.696, 12.33], [7.824, 4.85, 5.316]], "Te": [[13.918, 12.86, 8.496], [8.444, 3.284, 7.244], [7.232, 14.197, 6.019], [14.328, 0.679, 14.497], [5.128, 12.408, 6.135], [6.299, 5.111, 0.557], [3.694, 1.194, 11.211], [13.844, 3.653, 5.393], [6.347, 13.103, 10.194], [1.719, 2.661, 13.542], [3.916, 4.708, 10.864], [1.205, 1.39, 9.888], [7.083, 8.204, 5.142], [8.804, 8.23, 0.935], [4.386, 6.29, 2.279], [13.191, 6.73, 10.951], [4.635, 10.989, 9.598], [12.958, 8.548, 2.392], [1.99, 13.458, 8.255], [12.273, 2.114, 9.547], [9.812, 5.417, 9.649], [10.337, 10.467, 9.661], [9.671, 7.807, 8.068], [12.427, 11.812, 1.31], [0.563, 5.382, 7.954], [13.845, 9.938, 5.175], [6.196, 7.576, 12.427], [3.06, 4.383, 7.613], [9.745, 2.559, 11.036], [1.653, 10.102, 12.461], [7.119, 0.147, 2.117], [10.91, 11.015, 13.716], [14.065, 8.648, 13.591], [8.884, 14.433, 12.846]]}}, "run_times": ["melt and quench on a learned NEP in LAMMPS, and an anneal on PET-MAD-S 1.6, 6 runs (100 atoms): 955 to 1,191 s each on 4 vCPUs (AMD EPYC).", "r²SCAN+rVV10 relaxation in VASP, 6 runs (100 atoms): 549 to 3,042 s each on 16 vCPUs (AMD EPYC, Intel Xeon).", "a step, with no result, 4 runs: 67 to 153 s each on 16 vCPUs (AMD EPYC, Intel Xeon).", "r²SCAN+rVV10 elastic constants in VASP, 6 runs (100 atoms): 614 to 2,065 s each on 16 vCPUs (AMD EPYC, Intel Xeon).", "HSE06 levels in VASP, 4 runs (100 atoms): 183 to 287 s each on 16 vCPUs (AMD EPYC, Intel Xeon).", "r²SCAN optical spectrum in VASP, 4 runs (100 atoms): 457 to 1,064 s each on 16 vCPUs (AMD EPYC, Intel Xeon)."]}